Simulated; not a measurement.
{"material": "amorphous C₈₀H₁₅B₅ at 1.950 g/cm³", "family": "covalent amorphous films", "design": {"base": "C", "second": "B", "second_percent": 5, "third": "H", "third_percent": 15, "fourth": null, "fourth_percent": 0, "packing": 63}, "nominal_atomic_percent": {"B": 5.0, "C": 80.0, "H": 15.0}, "method": "One cell of this glass, which learned potentials quenched from the melt and DFT then relaxed. One cell's values scatter about the glass's. Springs hindered gas molecules from forming while it was hot, and where there is Si they also hinder any O from bonding to C or H. The density is an input. So fast a quench leaves far more dangling bonds than a real film has, and the composition may really crystallise or unmix. VASP then calculated the cells in r²SCAN+rVV10 at one k-point, without spin. A cell counts as relaxed if no force is over 0.15 eV/Å. A learned potential proposes how the ions follow a strain or a field, and directions in which it slides are pinned. That can leave one cell's modulus a fifth too high. The moduli are Voigt's averages, an upper bound. Neighbours are counted within 0.4 Å of the sum of their covalent radii but not across four-membered rings, and their means are over the atoms other than hydrogen. The mean bond length averages each kind of bond's median, and leaves out bonds to hydrogen. The formation energy is from the elements' crystals and molecules, whose runs had their own cutoff and k-meshes, with no correction. The electrons' responses are plain r²SCAN's. The spectrum is of independent electrons on a finer mesh, with the empty bands raised by HSE06's shift. The index is at 633 nm, from ε∞ in a finite field, with that spectrum's dispersion. A defect's absorption can pull a cell's index below √ε∞.", "check_against_measurements": {"summary": "Against measurements on deposited films, at their measured densities, this method's mean error, and its root-mean-square error in a change, were: Young's modulus 15% high and 31% (9 cases, and 4 with no value); index 31% high and 76% (10 cases, and 7 with no value); dielectric constant κ 4% low and 23% (13 cases, and 1 with no value). Over amorphous materials of all sorts, they were 1% high and 2% for 50 bond lengths, and 1% high and 13% for 53 coordination numbers. The index did no better than predicting no change. No formation energy or thermal conductivity was compared.", "properties": {"Young's modulus": {"bar": "missed, with an error in a change of 31%, against a bar of 22% and 143% for predicting no change", "least_change_taken_as_resolved": "37%"}, "dielectric constant κ": {"bar": "missed, with an error in a change of 23%, against a bar of 15% and 40% for predicting no change", "least_change_taken_as_resolved": "27%"}, "mean bond length": {"bar": "missed, with an error in a change of 2.7% among films, against a bar of 2% and 22% for predicting no change", "least_change_taken_as_resolved": "4%"}, "mean coordination number": {"bar": "missed, with an error in a change of 13% (15% among films), against a bar of 10% and 69% for predicting no change", "least_change_taken_as_resolved": "17%"}}, "failed": {"refractive index": "an error in a change of 76%, against a bar of 3.5% and 18% for predicting no change"}}, "atoms_in_the_cell": {"B": 5, "C": 89, "H": 17}, "density_g_per_cm3": 1.95, "youngs_modulus_gpa": 188.739, "mean_coordination": 3.181, "mean_bond_length_angstrom": 1.456, "formation_energy_ev_per_atom": 0.402, "pressure_gpa": 1.461, "bulk_modulus_gpa": 115.474, "shear_modulus_gpa": 76.874, "hse06_gap_between_levels_at_gamma_ev": 0.601, "failures": ["It gave no response to a field. The electrons didn't reach self-consistency."], "structure_from_the_learned_potential": {"cubic_cell_side_angstrom": 9.902, "positions_angstrom": {"B": [[8.682, 8.798, 2.828], [4.313, 2.144, 5.735], [0.829, 8.482, 6.526], [0.699, 4.525, 7.273], [3.997, 4.594, 2.886]], "C": [[9.525, 8.957, 5.669], [3.694, 6.068, 0.52], [4.388, 8.349, 1.48], [4.061, 8.666, 3.894], [8.469, 3.245, 7.432], [2.774, 9.794, 2.225], [1.192, 1.919, 3.208], [7.546, 5.797, 0.97], [7.561, 6.588, 9.73], [4.478, 6.479, 7.005], [0.677, 2.515, 0.543], [8.018, 7.742, 7.176], [9.075, 4.449, 6.812], [3.136, 5.763, 9.023], [3.808, 0.3, 9.875], [3.455, 7.347, 7.086], [4.305, 3.94, 7.493], [6.04, 3.551, 4.204], [2.811, 9.27, 3.527], [3.475, 5.045, 1.421], [3.786, 9.616, 1.256], [6.645, 1.581, 9.019], [7.088, 8.354, 5.033], [6.645, 6.409, 8.68], [6.365, 2.465, 0.183], [8.173, 6.374, 2.16], [0.162, 1.17, 2.524], [4.139, 7.439, 0.478], [3.319, 3.177, 3.333], [6.848, 9.361, 1.601], [4.471, 8.458, 5.162], [4.077, 2.099, 4.136], [5.36, 3.334, 9.582], [5.737, 7.051, 6.563], [2.187, 4.626, 9.339], [8.669, 0.923, 0.448], [7.316, 8.684, 3.686], [6.316, 8.775, 2.746], [4.402, 5.377, 8.021], [3.786, 8.011, 9.146], [2.761, 4.471, 4.055], [6.822, 7.054, 7.449], [0.276, 3.065, 9.212], [8.957, 2.594, 8.511], [3.996, 9.364, 8.773], [7.189, 3.237, 1.084], [9.041, 7.726, 8.194], [9.145, 4.39, 5.263], [4.094, 9.753, 7.354], [4.951, 2.987, 8.31], [0.414, 5.243, 2.767], [5.606, 5.528, 8.87], [2.534, 4.15, 0.71], [5.776, 7.941, 5.506], [9.653, 0.574, 5.615], [7.786, 0.102, 1.103], [0.326, 9.667, 4.482], [6.827, 4.657, 4.051], [5.771, 4.605, 9.867], [1.08, 4.11, 8.664], [5.509, 4.668, 3.547], [8.239, 5.213, 4.338], [9.648, 7.595, 0.665], [5.531, 2.289, 4.477], [2.791, 7.17, 8.428], [4.945, 8.13, 2.808], [2.863, 4.346, 5.517], [3.843, 3.581, 6.254], [0.68, 4.696, 4.997], [1.577, 4.619, 6.071], [2.117, 8.898, 5.851], [5.522, 1.727, 7.997], [6.861, 4.577, 0.874], [8.986, 5.493, 3.042], [3.521, 8.657, 6.339], [1.83, 3.061, 1.233], [2.137, 2.652, 2.565], [9.623, 0.044, 3.165], [4.716, 1.036, 6.961], [8.719, 7.362, 9.504], [9.764, 1.488, 1.135], [0.494, 7.896, 7.864], [8.192, 1.322, 8.96], [1.439, 7.626, 8.85], [1.3, 4.799, 3.786], [8.196, 8.333, 5.916], [1.817, 9.33, 4.571], [9.011, 7.585, 1.96], [1.086, 7.673, 0.302]], "H": [[7.996, 2.904, 1.707], [0.759, 5.542, 1.788], [1.334, 1.75, 4.263], [1.889, 0.341, 1.836], [0.421, 1.07, 6.312], [8.069, 6.198, 4.797], [8.491, 5.323, 7.116], [7.313, 6.673, 2.772], [6.173, 1.419, 4.522], [3.942, 1.145, 3.675], [8.424, 0.518, 8.251], [5.092, 7.063, 3.015], [9.043, 3.336, 4.954], [3.54, 1.341, 9.741], [1.833, 7.664, 1.08], [8.749, 1.113, 5.362], [7.567, 2.846, 6.976]]}}, "structure_relaxed_by_dft": {"cubic_cell_side_angstrom": 9.902, "positions_angstrom": {"B": [[8.603, 8.895, 2.794], [4.348, 2.108, 5.705], [0.824, 8.455, 6.51], [0.701, 4.457, 7.253], [4.019, 4.59, 2.89]], "C": [[9.522, 8.924, 5.643], [3.695, 6.063, 0.512], [4.365, 8.349, 1.46], [4.047, 8.645, 3.881], [8.444, 3.231, 7.425], [2.764, 9.809, 2.231], [1.219, 1.927, 3.237], [7.525, 5.802, 0.977], [7.543, 6.579, 9.73], [4.465, 6.427, 6.975], [0.662, 2.531, 0.557], [8.012, 7.73, 7.161], [9.092, 4.408, 6.78], [3.138, 5.75, 9.007], [3.763, 0.271, 9.848], [3.454, 7.32, 7.06], [4.288, 3.9, 7.503], [6.07, 3.587, 4.254], [2.79, 9.257, 3.506], [3.474, 5.056, 1.43], [3.78, 9.623, 1.237], [6.618, 1.569, 9.044], [7.073, 8.34, 5.023], [6.641, 6.371, 8.666], [6.302, 2.441, 0.249], [8.165, 6.402, 2.139], [0.154, 1.215, 2.566], [4.139, 7.438, 0.46], [3.374, 3.165, 3.306], [6.846, 9.325, 1.601], [4.464, 8.427, 5.135], [4.103, 2.082, 4.13], [5.289, 3.291, 9.654], [5.735, 7.011, 6.546], [2.162, 4.638, 9.344], [8.665, 0.925, 0.479], [7.272, 8.729, 3.686], [6.272, 8.755, 2.743], [4.388, 5.341, 8.014], [3.797, 8.007, 9.126], [2.813, 4.552, 4.046], [6.825, 7.017, 7.428], [0.257, 3.067, 9.223], [8.934, 2.587, 8.509], [4.03, 9.345, 8.734], [7.134, 3.225, 1.131], [9.034, 7.724, 8.185], [9.172, 4.363, 5.225], [4.117, 9.738, 7.323], [4.926, 2.954, 8.349], [0.49, 5.411, 2.801], [5.6, 5.496, 8.86], [2.504, 4.172, 0.728], [5.773, 7.896, 5.483], [9.674, 0.548, 5.633], [7.8, 0.085, 1.139], [0.308, 9.614, 4.47], [6.855, 4.698, 4.068], [5.758, 4.584, 9.867], [1.067, 4.109, 8.668], [5.539, 4.708, 3.569], [8.278, 5.25, 4.336], [9.639, 7.62, 0.637], [5.577, 2.326, 4.527], [2.805, 7.158, 8.408], [4.923, 8.102, 2.786], [2.908, 4.347, 5.492], [3.852, 3.554, 6.251], [0.713, 4.653, 4.978], [1.597, 4.53, 6.047], [2.114, 8.862, 5.828], [5.544, 1.713, 8.01], [6.836, 4.576, 0.887], [9.031, 5.601, 3.054], [3.522, 8.642, 6.319], [1.812, 3.077, 1.25], [2.152, 2.661, 2.585], [9.607, 0.081, 3.181], [4.734, 1.029, 6.945], [8.708, 7.354, 9.496], [9.741, 1.514, 1.165], [0.489, 7.882, 7.861], [8.169, 1.311, 8.981], [1.447, 7.629, 8.842], [1.36, 4.887, 3.786], [8.191, 8.315, 5.898], [1.797, 9.275, 4.548], [8.99, 7.619, 1.936], [1.083, 7.724, 0.291]], "H": [[7.926, 2.876, 1.775], [0.863, 5.755, 1.845], [1.384, 1.728, 4.287], [1.875, 0.344, 1.827], [0.488, 1.025, 6.303], [8.106, 6.206, 4.857], [8.538, 5.316, 7.071], [7.305, 6.697, 2.757], [6.254, 1.477, 4.584], [4.016, 1.146, 3.608], [8.397, 0.493, 8.282], [5.063, 7.027, 2.969], [9.026, 3.32, 4.888], [3.409, 1.288, 9.699], [1.821, 7.756, 1.082], [8.757, 1.102, 5.436], [7.514, 2.863, 6.988]]}}, "run_times": ["melt and quenches on learned NEPs in LAMMPS, and an anneal on PET-MAD-S 1.6, 6 runs (110 to 111 atoms): 5,771 to 8,808 s each on 4 vCPUs (AMD EPYC).", "r²SCAN+rVV10 relaxation in VASP, 6 runs (110 to 111 atoms): 288 to 899 s each on 16 vCPUs (AMD EPYC, Intel Xeon).", "a step, with no result, 4 runs: 28 to 3,616 s each on 16 vCPUs (Intel Xeon).", "r²SCAN+rVV10 elastic constants in VASP, 6 runs (110 to 111 atoms): 488 to 1,002 s each on 16 vCPUs (AMD EPYC, Intel Xeon).", "HSE06 levels in VASP, 4 runs (110 to 111 atoms): 55 to 157 s each on 16 vCPUs (AMD EPYC, Intel Xeon).", "r²SCAN optical spectrum in VASP, 4 runs (110 to 111 atoms): 176 to 349 s each on 16 vCPUs (AMD EPYC, Intel Xeon)."]}